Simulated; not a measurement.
{"formula": "KCuZrSe3", "space_group": "Cmcm", "property": "point defect", "of": {"defect": "Mg on Cu's site"}, "method": {"name": "DD-RSH-CAM supercell at one k-point, with the atoms held where r²SCAN left them after a search in PBEsol, and corrected for its size", "program": "VASP 6.6.1, with our DFT code for the band gap and the permittivities, and pydefect 0.10.1 for the correction", "known_error": "Seventeen donors' levels were 0.19 eV from measured ones on average, but the six deeper than 0.1 eV were 0.4 off and the worst 1.7."}, "notes": ["Only the nearest neighbours are listed, so longer bonds may be left out.", "A shallow level's depth isn't the hybrid's own, since the model takes its mass and permittivity from the study in r²SCAN.", "The remaining notes are on the crystal's structure and ground state.", "r²SCAN puts Cu's and Ag's filled d levels too high, so such a compound's gap is typically 0.6 to 1.1 eV too narrow, and can close."], "caution": "Some of these results are doubtful; see the notes after them.", "values": {"host_band_gap_eV": 1.26, "stable_charges": [1, 0], "transition_levels": [{"charges": "+1/0", "above_valence_band_eV": 1.26, "below_conduction_band_eV": 0.0, "kind": "shallow donor"}]}, "structure": {"cell": {"a": 3.898, "b": 14.682, "c": 10.206}, "sites": [["K", "4c", 0, 0.2519, 0.25], ["Cu", "4c", 0, 0.5328, 0.25], ["Zr", "4a", 0, 0, 0], ["Se", "4c", 0, 0.9328, 0.25], ["Se", "8f", 0, 0.3765, 0.5541]], "relaxed_in": "r²SCAN", "starting_structure": "a calculated one from the Materials Project"}, "ground_state": {"method": "r²SCAN", "program": "our DFT code", "energy_above_hull_meV_per_atom": 0, "magnetic_order": "none"}, "notes_on_the_results": {"notes": ["Those differ slightly, which adds to the error of any difference between the runs, and can by itself fail a check.", "Charges from +1 to −1 were calculated, in a supercell of 60 atoms whose images lie 10.2 Å apart. There, at one mean-value k-point, away from Γ, VASP relaxed ten defect structures with PBEsol, and then, with r²SCAN, the best at each charge that the defect held. A relaxation stops, often at its first step in the second functional, once it is predicted to gain under 4 meV more in the first or 8 meV in the second, and that gain is counted. One that runs out of steps may have up to 50 meV left. The size correction (after Kumagai and Oba) uses a static permittivity of 8 to 137 by axis, from our DFT code's perturbation theory with r²SCAN. That functional gives this crystal a direct gap of only 0.51 eV, so the permittivity is a rough one, from a coarse k-mesh that avoids the points of high symmetry.", "VASP then ran DD-RSH-CAM on two of the defect's structures and on the perfect cell, with the atoms held. Those are the states that were stable in r²SCAN or might become so, and the hybrid hasn't tested any other charge. The valence-band top is the perfect cell's highest level, moved by r²SCAN's step from its k-point to the true top, and the gap of 1.3 eV is DD-RSH-CAM's by our DFT code. DD-RSH-CAM's share of exact exchange falls from 100% at short range to 11% at long range, which is the inverse of the crystal's electronic permittivity, and is half way between at 0.4 Å. Where a band edge is made of d levels whose shell isn't full, DD-RSH-CAM's gap can be far too wide: by 1 to 3 eV in the monoxides from MnO to NiO (Liu et al., 2020, J. Phys.: Condens. Matter 32, 015502). In our tests it is 0.7 eV too wide in TiO₂, whose shell is empty, and in LiCoO₂, whose cobalt has no moment, it is 6.5 eV where HSE06 gives 4.2. In our tests DD-RSH-CAM gives Cu₂O its measured gap, but makes those of CuCl, CuBr and CuI 0.5 to 0.8 eV too wide.", "As the Fermi level rises through the gap, the defect's charge goes from +1 to 0. (+1/0) is shallow: no deeper state of its electron was found, and a hydrogen-like model with a calculated band mass of 0.58 free-electron masses binds it by under 0.01 eV. No negative state was found to be stable in the gap.", "Counting from the valence-band top, the study from r²SCAN's energies, in HSE06's gap of 1.0 eV, has (+1/0) shallow, under 0.01 eV from the conduction-band bottom by a hydrogen-like model.", "At a charge of +1, it has 4 Se at 2.47 Å, where Cu had 4 Se at 2.40 to 2.44 Å.", "In DD-RSH-CAM some of the charge is in a band at a charge of 0, so that state is left out.", "At a charge of −1 the extra electrons spread widely from each of the search's usual starting structures that settled in PBEsol, whose conduction band lies too low. So four distorted starting structures were relaxed again at a k-point where that band lies 0.36 eV higher. None gave a settled structure with those electrons localised in the gap. A DX centre isn't ruled out.", "These further numbers aren't settled. A state at a charge of 0 isn't counted, since some of the charge is in a band. If it is counted, then by DD-RSH-CAM's own states, at +1 and 0, (+1/0) lies 0.04 eV inside the conduction band. The energy of so spread an electron depends on the cell. At its one k-point, the perfect crystal's lowest empty level lies 0.18 eV above the conduction-band bottom, and the electron gains up to 0.18 eV by exchange with itself."]}, "run_times": {"this_property": ["Our DFT code, r²SCAN DFPT permittivity and Born charges with their ground state (12 atoms, 144 k-points, further k-points of its own for the field's response): 4.6 min on 4 vCPUs (AMD EPYC 9R45).", "Our DFT code, RPA@r²SCAN dielectric matrix at one q-point with its ground state (12 atoms, 3 k-points, 1,218 empty bands, 150 eV screening cutoff): 19 s on 16 vCPUs (AMD EPYC).", "Our DFT code, DD-RSH-CAM single point (12 atoms, 81 k-points): 96 s on 16 vCPUs (AMD EPYC 9R45).", "Our DFT code, DD-RSH-CAM's screened stand-in single point with band energies (12 atoms, 81 k-points, bands at 3 k-points): 2.8 min on 16 vCPUs (AMD EPYC).", "Our DFT code, r²SCAN single point (12 atoms, 48 k-points): 15 s on 4 vCPUs (Intel Xeon Platinum 8488C).", "Our DFT code, HSE06 single point with band energies (12 atoms, 81 k-points, bands at 3 k-points): 5.0 min on 16 vCPUs (Intel Xeon).", "Our DFT code, r²SCAN single point with band energies (12 atoms, 81 k-points, bands at 4 k-points): 9 s on 4 vCPUs (AMD EPYC).", "Our DFT code, r²SCAN DFPT permittivity and Born charges with their ground state (12 atoms, 48 k-points): 2.6 min on 16 vCPUs (AMD EPYC).", "Our DFT code, r²SCAN DFPT Γ-point phonons with their ground state (12 atoms, 48 k-points): 41 min on 16 vCPUs (Intel Xeon).", "pydefect, finite-size charge corrections, 10 runs: 3 to 4 s each on 4 vCPUs, summing to 36 s.", "Its runs, timed or not, include those on the perfect crystal, and the semilocal search for the defect's structures."]}}